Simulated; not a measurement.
{"defect": "a dangling bond on Si, backed by two O and one Si", "passivant": "B in place of the Si", "place": "1.4 Å into the amorphous SiO₂ from interface 1, Si(111) under SiO₂", "stack": "SiO₂ on Si(111)", "series": ["one dangling bond's passivants (at H147, a dangling bond on Si, backed by two O and one Si) in a stack of SiO₂ on Si(111), by the passivant"], "model": "The clean cell has 273 atoms and is 11.5 × 13.3 Å in the plane. It repeats 18 Å of Si and 12 Å of amorphous SiO₂, with no vacuum. In the plane the Si has r²SCAN's lattice constant (a = 5.444 Å). The film is one small, fully bonded network of about 2.3 g/cm³, which stands in for the glass. The channel's atoms with one, two and three bonds to O number 10, 1 and 0 at interface 1, and 10, 0 and 0 at interface 2. The cell is one of 48 networks that were annealed by switching bonds under a model of springs, with six H atoms on chosen sorts of site. The learned potential PET-MAD relaxed the lowest, and r²SCAN chose among eight for a low energy, a clean gap, a small field in the channel and a usual density. The cell was aged until 47 anneals and pushes with PET-MAD proposed nothing that r²SCAN put 0.01 eV lower. r²SCAN then relaxed its atoms and its period. A real interface has many local structures, and this is only one.", "method": "Plane-wave PAW DFT in our DFT code, with waves that fade out about a cutoff of 510 eV and end at 561, the one k-point (¼, ¼, ¼) and 0.01 eV of Gaussian smearing. The meta-GGA r²SCAN and the screened hybrid HSE06 each relaxed all the atoms, at a fixed lattice. The learned potential PET-MAD, which knows no charge, relaxed 11 starts of the bare defect and 15 with the passivant, and proposed their forms. Rough neutral single points, and then the relaxed states' orbitals, suggested which charges could be stable with the Fermi level between about -1.6 and 2.7 eV on HSE06's scale below. No charge past ±4 was tried, nor past ±2 in a cell that differs from the clean one only by an O atom or an added H. r²SCAN relaxed the likeliest forms, and any that were built by rule, with the charge +1, 0 or −1 when bare and +2 or 0 with the passivant. HSE06 relaxed the lowest of them, and further starts. Each charge's lowest state was then solved again with a free spin and a search for lower electronic states. A charge counts only if it stays at the defect, and its periodic images are removed by this study's own solution of Komsa and Pasquarello's model for layered dielectrics. The single points are only of the charges that HSE06 holds. So small a cell can't show a shallow level. A layer's band edges are calculated apart, in the same functional on a k-mesh, and lined up by the potential at its inner atoms. They are the bulk material's, and lack a thin layer's confinement, though a monolayer's are those of the lone sheet. A crystal's have r²SCAN's shift from spin–orbit coupling, which nothing else has, and a glass's lie in the tails of its bands. No energy has vibrations or temperature.", "known_errors": "Against 10 measured activation energies of H₂'s reaction with dangling bonds and of the H's loss, with zero-point terms, HSE06 was 0.35 eV off on average (16% of their size). That missed our marks, but beat predicting no change between like cases. The others' mean misses were: HISS 0.36 eV (17%), r²SCAN 0.39 eV (18%). At the Si and Ge of a channel, its barriers counted from H₂ in the gas were on average 0.33 eV too low (21%), and its energies to free an H atom 0.48 eV too high (18%). Some of the measured barriers count from H₂ dissolved in the oxide, which could move that first error by 0.1 eV (6%) either way. Those are all in Si, SiGe, SiC or SiO₂, and no other material's, passivant's or step's energy was checked. r²SCAN's anharmonic X–H stretches were on average 2.6% from 12 measured ones, some of them on free surfaces. That failed our check, as it did no better between like cases than predicting no change. Against 10 measured levels of dangling bonds at Si and SiC under SiO₂, HSE06 was 0.58 eV off on average (28% of the gap). That failed our check, as it did no better between like cases than predicting no change. On Si its +1/0 levels were on average 0.31 eV too low (28%), and its 0/−1 levels 0.13 eV too high (12%). On SiC those of a C adatom over a second-layer C, which may not be the measured centre, were 2.01 eV too high (62%). Against 46 measured levels of main-group defects in bulk crystals, placed in the middle of such stacks' channels, HSE06 gave a value for 43, and was 0.13 eV off on average (7% of the gap). That missed our marks, but beat predicting no change between like cases. Against 24 measured levels of transition metals placed likewise, HSE06 was 0.18 eV off on average (13% of the gap). That passed our check. Against 9 measured levels in insulators, which are less surely assigned, HSE06 gave a value for 7, and was 0.54 eV off on average (8% of the insulator's calculated gap), mostly too low. That missed our marks, but beat predicting no change between like cases. Against 36 measured valence offsets at insulators, HSE06 was 0.73 eV off on average (36% of their size), mostly too low. That missed our marks, but beat predicting no change between like cases. HSE06's isotropic hyperfine couplings were a median of 22% from 9 measured ones. That missed our marks, but beat predicting no change between like cases. This stack's HSE06 barrier for holes from Si into amorphous SiO₂, as a mean over its interfaces, is 0.90 eV (20%) under the median of 4 laboratories' measurements. This stack's HSE06 barrier for electrons from the valence edge of Si into amorphous SiO₂, as a mean over its interfaces, is 0.34 eV (8%) under the median of 2 laboratories' measurements. A 4×4 k-mesh moved r²SCAN's formation energies of seven defects by up to 0.03 eV (about 1%) in a stack on Si that is 12 Å wide, and a Si vacancy's by 0.18 eV (about 5%) in one of 11 Å. The search for forms had one round unless the method says two, and it can miss a lower one, above all in a glass. After one round, a harder search put some charge over 0.1 eV lower in r²SCAN in 18 of 70 random defects, by 0.55 eV on average (19% of those formation energies) and up to 1.3. After two, a third round did so in 8 of 50 others, by 0.47 eV on average (23% of those formation energies) and up to 1.0. A state with fewer than two unpaired electrons had our DFT code's light search for lower electronic states, and its standard one lowered none of 180 such states. In 139 defects, VASP's r²SCAN levels on the same structures differed by 0.02 eV on average (0.8% of the first layer's HSE06 gap). In 73 cases drawn at random, a wider search from another seed found a passivated form over 0.1 eV lower in r²SCAN for 21, by up to 3.44 eV (74% of its binding energy). In 69 cases, VASP's r²SCAN binding energy on the same structures differed by 0.03 eV on average (0.5%).", "notes": ["Where a charge has rebonded, that goes into its binding and reaction energies too.", "At a level outside the gap of Si, one of the two charges would in time give its carrier to those bands. It stays at the defect here, since this thin cell's gap is wider or its own atoms hold it.", "Bare: The defect may have further levels in its own layer's wider gap, since a charge whose orbital lies in the bands of Si can't be kept on it here.", "With the passivant: In HSE06's charge +2 every held start rebonded, so that the defect left the site at which it was made, or spread into the glass. A level to a charge that stayed includes that rearrangement, which needn't be undone when the carrier returns.", "With the passivant: The defect may have further levels in its own layer's wider gap, since a charge whose orbital lies in the bands of Si can't be kept on it here.", "With the passivant: In charge +2 it lies 2.9 Å into the amorphous SiO₂ from interface 1, Si(111) under SiO₂."], "conventions": "Edges, levels and orbitals count from each functional's own valence edge of Si, where that layer comes nearest to the bare defect. A built-in field makes that edge vary with depth, which moves any energy that changes the charge. A binding energy is what it takes to remove the passivant, and a reaction energy is negative where passivation gives energy off. A solid element has its r²SCAN structure, a dense k-mesh, and no spin unless it's Cr, Mn, Fe, Co or Ni. An energy at an edge or at mid-gap has the Fermi level there in Si, and each defect in its lowest held charge. Atoms keep their numbers in the clean stack, added ones follow those, and z runs across the layers. Each near atom is at its periodic image nearest the defect, so a bond may cross the cell's edge. An IAO charge is an atom's charge in our DFT code's intrinsic atomic orbitals.", "band_edges_eV": {"HSE06": {"Si": {"valence": 0.0, "conduction": 1.13}, "amorphous SiO₂": {"valence": -3.52, "conduction": 3.96}}, "HISS": {"Si": {"valence": 0.0, "conduction": 1.41}, "amorphous SiO₂": {"valence": -4.01, "conduction": 4.53}}, "TASK": {"Si": {"valence": 0.0, "conduction": 1.0}, "amorphous SiO₂": {"valence": -3.28, "conduction": 5.21}}, "r²SCAN": {"Si": {"valence": 0.0, "conduction": 0.76}, "amorphous SiO₂": {"valence": -2.94, "conduction": 3.42}}, "G₀W₀ from HSE06, in the bulk crystal, on HSE06's scale, with no like correction to the defect's levels": {"known_error": "G₀W₀'s edges aren't shown to be better than the hybrids'. It has no vertex terms or vibrations, its gap of Si is 1.41 eV, or 26% over the 1.12 measured at room temperature, and a start from r²SCAN made seven crystals' gaps 6 to 15% narrower.", "Si": {"valence": -0.55, "conduction": 0.86}}}, "reaction_energy_at_mid-gap_eV": {"exchanging atoms with α-rhombohedral B and Si": {"HSE06": -0.63, "HISS": -0.55, "r²SCAN": -0.6}}, "effect on the gap of Si": {"bare, it has a deep level in the gap; with the passivant, it is neutral across the gap": ["HSE06", "HISS", "TASK", "r²SCAN"]}, "lowest_held_charges_as_the_Fermi_level_rises_through_that_gap": {"bare": {"HSE06": ["+1", "0"], "HISS": ["+1", "0"], "TASK": ["+1", "0"], "r²SCAN": ["+1", "0"]}, "passivated": {"HSE06": ["0"], "HISS": ["0"], "TASK": ["0"], "r²SCAN": ["0"]}}, "charge_transition_levels_eV": {"bare": {"+1/0": {"HSE06": 0.64, "HISS": 0.8, "TASK": 0.33, "r²SCAN": 0.32}, "0/−1": {"HSE06": 1.63, "HISS": 2.03, "TASK": 1.55}}, "passivated": {"+2/0": {"HSE06": -0.8, "HISS": -0.7, "TASK": -1.29, "r²SCAN": -1.04}}}, "agreement_of_the_functionals": {"all_give_the_reaction_with_the_elements_one_sign": true}, "bare_at_mid-gap_in_HSE06": [{"charge": "+1", "net_spin_moment_mu_B": 0, "atoms": [{"atom": "Si146", "bonds_angstrom": {"O256": 1.587, "O199": 1.589, "Si135": 2.31}, "bond_angles_degrees": [117.6, 119.4, 122.9], "iao_charge": 1.38, "iao_charge_in_the_clean_stack": 1.18}], "largest_move_of_a_host_atom_angstrom": {"within 5 Å": 0.57, "beyond": 0.14}, "localised_orbitals": [{"eV": 1.36, "spin": "both", "filling": 0.0, "share_on_the_near_atoms": 0.46, "largest_shares": {"Si146": 0.22, "Si135": 0.06, "Si129": 0.04}}], "included_correction_for_periodic_images_eV": 0.1}], "passivated_in_HSE06": [{"charge": "+2", "net_spin_moment_mu_B": 0, "atoms": [{"atom": "B274", "bonds_angstrom": {"O256": 1.334, "O199": 1.357, "O152": 1.5}, "bond_angles_degrees": [115.7, 116.6, 127.7], "iao_charge": 0.76}], "new_bonds_angstrom": {"O152–B274": 1.5, "O199–B274": 1.36, "O256–B274": 1.33}, "largest_move_of_a_host_atom_angstrom": {"within 5 Å": 1.99, "beyond": 0.32}, "included_correction_for_periodic_images_eV": 0.38}, {"charge": "0", "net_spin_moment_mu_B": 0, "atoms": [{"atom": "B274", "bonds_angstrom": {"O199": 1.364, "O256": 1.382, "Si135": 2.075}, "bond_angles_degrees": [117.9, 120.8, 121.2], "iao_charge": 0.4}], "new_bonds_angstrom": {"Si135–B274": 2.08, "O199–B274": 1.36, "O256–B274": 1.38}, "largest_move_of_a_host_atom_angstrom": {"within 5 Å": 1.46, "beyond": 0.11}, "included_correction_for_periodic_images_eV": 0.0, "near_atoms_angstrom": {"B274": [0.0, 0.0, 0.0], "O199": [-0.89, -0.81, 0.65], "O256": [0.77, 0.91, 0.7], "Si135": [0.12, -0.15, -2.07], "H153": [1.51, -0.17, 2.38], "Si178": [-1.74, -2.21, 0.81], "Si174": [1.67, 2.3, 0.75], "O232": [-1.83, 2.87, -0.37], "Si129": [-1.89, 0.87, -2.83], "O217": [-1.6, -3.15, -0.51], "O271": [1.69, 3.08, -0.65], "O152": [1.49, -0.27, 3.33], "Si124": [2.03, 0.92, -2.94], "Si126": [0.17, -2.34, -2.95], "O220": [-1.16, -2.91, 2.12], "O223": [3.21, 1.98, 1.15], "O221": [1.1, 3.34, 1.82]}}], "run_times": ["r²SCAN relaxation in our DFT code, 7 runs (272 to 273 atoms): 68 to 254 s each on 16 vCPUs (AMD EPYC).", "search of the defect's forms with the learned potential PET-MAD, 2 runs (272 atoms): 259 to 322 s each on 16 vCPUs (AMD EPYC).", "r²SCAN single point with a search for lower states in our DFT code, 4 runs (272 to 273 atoms): 159 to 545 s each on 16 vCPUs (AMD EPYC).", "r²SCAN rough single points on the proposed forms in our DFT code, 5 runs (272 atoms): 23 to 162 s each on 16 vCPUs (AMD EPYC, AMD EPYC 9755).", "HSE06 relaxation in our DFT code, 5 runs (272 to 273 atoms): 267 to 573 s each on 16 vCPUs (AMD EPYC).", "HSE06 single point with a search for lower states in our DFT code, 4 runs (272 to 273 atoms): 35 to 64 s each on one H200.", "HISS single point with a search for lower states in our DFT code, 3 runs (272 to 273 atoms): 55 to 113 s each on one H200.", "HISS single point with a search for lower states in our DFT code, 3 runs (272 atoms): 51 to 67 s each on one H100.", "TASK single point with a search for lower states in our DFT code, 4 runs (272 to 273 atoms): 124 to 572 s each on 16 vCPUs (AMD EPYC).", "r²SCAN relaxation in our DFT code, 6 runs (272 to 273 atoms): 12 to 14 s each on one H100.", "r²SCAN single point with a search for lower states in our DFT code, 2 runs (272 atoms): 12 to 24 s each on one H100.", "HSE06 relaxation in our DFT code, 2 runs (272 atoms): 16 to 18 s each on one H100.", "HSE06 single point with a search for lower states in our DFT code, 2 runs (272 atoms): 36 s each on one H100.", "TASK single point with a search for lower states in our DFT code, 2 runs (272 atoms): 13 to 18 s each on one H100."]}